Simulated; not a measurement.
{"formula": "Bi2O2S", "space_group": "P-3m1", "property": "Seebeck coefficient against doping and temperature", "of": {"carriers": "electrons"}, "method": {"name": "Boltzmann equation at a constant relaxation time, on r²SCAN's bands with spin–orbit coupling", "program": "The DFT code and BoltzTraP2 26.3.1", "known_error": "In our only tests with gaps over 1 eV in r²SCAN, on three oxides and TiCoSb, whose gaps reach 2.2 eV, it fell short of all 14 measured coefficients, typically by a third."}, "notes": ["BoltzTraP2 interpolated the bands from 414 k-points that symmetry leaves distinct, and misses further points near the edges by about 1 meV.", "Each mass is that of one parabolic band with as many electrons and the same conductivity or Seebeck coefficient.", "The values without an axis are for grains of all orientations side by side.", "While one sign of carrier conducts, the coefficient depends on how the relaxation time changes with energy, and not on its length. The second set of values has scattering in proportion to the density of states, which in doped crystals missed measurements by more, nearly always falling short, and sometimes had the wrong sign.", "Doping only moves the Fermi level in the static crystal's bands, which is crude at 10²¹ per cm³. Phonon drag and polarons are left out, and whether the crystal can be so doped or so heated isn't calculated.", "The remaining notes are on the crystal's structure and ground state.", "Without spin–orbit coupling, the gap in r²SCAN of a compound of Pb, Bi or Po can be far wider than the real one, as it is in PbTe and Bi₂Te₃.", "With spin–orbit coupling a gap in r²SCAN is usually too narrow, so it needn't be nearer the real one than the gap without."], "caution": "Some of these results are doubtful; see the notes after them.", "structure": {"cell": {"a": 3.964, "c": 6.794}, "sites": [["Bi", "2d", "1/3", "2/3", 0.2788], ["O", "2d", "1/3", "2/3", 0.6205], ["S", "1a", 0, 0, 0]], "relaxed_in": "r²SCAN", "starting_structure": "a calculated one from the Open Quantum Materials Database"}, "values": {"net_doping_per_cm3": [1e+18, 1e+19, 1e+20, 1e+21], "seebeck_coefficient_microvolt_per_K": {"300 K": [-435, -250, -152, -71], "600 K": [-632, -438, -268, -127], "900 K": [-725, -528, -337, -166]}, "seebeck_coefficient_with_scattering_by_density_of_states_microvolt_per_K": {"300 K": [-353, -166, -32, -27], "600 K": [-470, -276, -112, -47], "900 K": [-563, -367, -186, -74]}, "seebeck_coefficient_by_axis_microvolt_per_K": {"a": {"300 K": [-434, -249, -154, -70], "600 K": [-632, -438, -269, -127], "900 K": [-725, -528, -337, -166]}, "c": {"300 K": [-437, -252, -149, -72], "600 K": [-632, -438, -268, -128], "900 K": [-725, -528, -338, -168]}}, "conductivity_over_relaxation_time_1e18_per_ohm_m_s": {"300 K": [0.05, 0.5, 4.9, 54], "600 K": [0.05, 0.5, 5.1, 50], "900 K": [0.048, 0.48, 4.8, 45]}, "conductivity_over_relaxation_time_by_axis_1e18_per_ohm_m_s": {"a": {"300 K": [0.05, 0.49, 4.9, 53], "600 K": [0.05, 0.5, 5.1, 49], "900 K": [0.048, 0.48, 4.7, 44]}, "c": {"300 K": [0.051, 0.5, 5.0, 54], "600 K": [0.051, 0.51, 5.1, 50], "900 K": [0.048, 0.48, 4.8, 45]}}, "undoped_seebeck_coefficient_microvolt_per_K": {"900 K": -344}, "undoped_seebeck_coefficient_with_scattering_by_density_of_states_microvolt_per_K": {"900 K": -687}, "undoped_seebeck_coefficient_by_axis_microvolt_per_K": {"a": {"900 K": -354}, "c": {"900 K": -324}}, "undoped_conductivity_over_relaxation_time_1e18_per_ohm_m_s": {"900 K": 0.0018}, "undoped_conductivity_over_relaxation_time_by_axis_1e18_per_ohm_m_s": {"a": {"900 K": 0.0017}, "c": {"900 K": 0.0018}}, "undoped_carriers_of_each_sign_per_cm3": {"900 K": 2.5e+16}, "fermi_level_above_the_conduction_band_bottom_eV": {"300 K": [-0.06, 0.01, 0.11, 0.27], "600 K": [-0.2, -0.08, 0.06, 0.25], "900 K": [-0.38, -0.2, -0.01, 0.21]}, "conductivity_mass_in_electron_masses": {"300 K": [0.56, 0.57, 0.57, 0.53], "600 K": [0.56, 0.56, 0.55, 0.57], "900 K": [0.59, 0.59, 0.59, 0.63]}, "seebeck_mass_in_electron_masses": {"300 K": [0.63, 0.68, 1.3, 2.4], "600 K": [1.5, 1.5, 1.8, 2.4], "900 K": [2.0, 2.0, 2.1, 2.4]}, "highest_power_factor_over_relaxation_time_1e10_W_per_m_K2_s": {"300 K": 28, "600 K": 80, "900 K": 120}, "doping_at_that_power_factor_per_cm3": {"300 K": 7e+20, "600 K": 1e+21, "900 K": 1e+21}, "seebeck_coefficient_at_that_power_factor_microvolt_per_K": {"300 K": -87, "600 K": -127, "900 K": -166}, "with_a_coefficient_of_at_least_100_microvolt_per_K": {"highest_power_factor_over_relaxation_time_1e10_W_per_m_K2_s": {"300 K": 27}, "doping_at_that_power_factor_per_cm3": {"300 K": 5e+20}, "seebeck_coefficient_at_that_power_factor_microvolt_per_K": {"300 K": -102}}, "gap_of_these_bands_eV": 1.46}, "ground_state": {"method": "r²SCAN", "program": "dft", "energy_above_hull_meV_per_atom": 40, "magnetic_order": "none"}, "notes_on_the_results": {"notes": ["The bands have a gap of 1.46 eV, against a gap of 1.95 eV without spin–orbit coupling.", "Within 0.3 eV of their bottom, the conduction bands have minima at A (one valley), at a point near k = (0.19, 0.19, 0) (6 valleys, 0.12 eV higher) and at L (3 valleys, 0.18 eV higher). Here k is in the reciprocal axes of the conventional cell. Valleys with a barrier of under 15 meV between them count as one.", "The undoped values hang on the gap, and the coefficient above all on the assumption that electrons and holes have the same relaxation time. At 900 K they hold only for a perfect crystal, since a real one's defects can outnumber so few carriers. At 300 and 600 K the gap is too wide for the sums to give them.", "The highest power factor is sought among the dopings of 10¹⁷ to 10²¹ per cm³ that give the coefficient the carriers' own sign, and leave the Fermi level within 0.5 eV of the gap. At 600 and 900 K it is still rising at one of those limits. At 300 K its coefficient is under 100 μV/K in size, so the carriers' own conduction of heat would leave a poor thermoelectric.", "The remaining notes are on the crystal's structure and ground state.", "The crystal lies 40 meV per atom above another structure of this formula, one from the Materials Project in space group Pnnm."]}, "run_times": {"this_property": ["r²SCAN+SOC single point with band energies (5 atoms, 144 k-points, bands at 54 k-points): 18 s on 4 vCPUs (Intel Xeon).", "r²SCAN+SOC single point with band energies, 2 runs (5 atoms, 144 k-points): 5 s (bands at 173 k-points) and 12 s (bands at 219 k-points) on 16 vCPUs.", "BoltzTraP2, band interpolation and Boltzmann transport (5 atoms, 5 bands, 414 irreducible k-points): 8 s on 4 vCPUs (AMD EPYC).", "BoltzTraP2, band interpolation and search for valleys (5 atoms, 5 bands, 414 irreducible k-points): 5 s on 4 vCPUs (AMD EPYC).", "Together these used 6.6 vCPU-minutes."]}}